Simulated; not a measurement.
{"formula": "Hf2RhGe2", "space_group": "C2/m", "property": "Bader charges", "method": {"name": "r²SCAN, with Bader's analysis of the density", "program": "our DFT code", "known_error": "In our tests on over 100 crystals, our DFT code's and VASP's mean charges of an element differed by 0.01 e in the median, and by about 0.3 e at most, in perchlorates, where our DFT code's match a calculation with all the electrons."}, "notes": ["Sites are numbered by element in the order of the structure's list, and are given only where an element's atoms differ by 0.05 e or more.", "A Bader charge is not an oxidation state: in a salt it's usually smaller, and in an alloy it also counts how the atoms share the space.", "Our own script averages the atoms' charges, and gives any maximum of the density on a bond between two like atoms of a non-metal or metalloid to those atoms.", "Electrons between the atoms, as in an electride, count as an atom's unless the density has a maximum there.", "The values leave out spin–orbit coupling."], "values": {"mean_charges_e": {"Hf": 1.52, "Rh": -1.14, "Ge": -0.95}, "charges_of_unlike_sites_e": {"Hf1": 1.59, "Hf2": 1.44, "Ge1": -0.53, "Ge2": -1.37}, "mean_basin_volumes_Å3": {"Hf": 14.9, "Rh": 19.0, "Ge": 18.7}}, "structure": {"cell": {"a": 10.1, "b": 4.028, "c": 9.563, "beta": 117.53}, "sites": [["Hf", "4i", 0.0054, 0, 0.1797], ["Hf", "4i", 0.1836, 0, 0.6032], ["Rh", "4i", 0.2826, 0, 0.1431], ["Ge", "4i", 0.3629, 0, 0.9304], ["Ge", "4i", 0.4683, 0, 0.6175]], "relaxed_in": "r²SCAN", "starting_structure": "a calculated one from the Alexandria database"}, "ground_state": {"method": "r²SCAN", "program": "our DFT code", "energy_above_hull_meV_per_atom": 35, "magnetic_order": "none"}, "run_times": {"this_property": ["Our DFT code, r²SCAN single point with Bader charges (10 atoms, 540 k-points): 11 s on 16 vCPUs (AMD EPYC)."]}}